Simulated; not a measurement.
{"material": "Fe₃Pt on ZnO(0001)", "family": "contacts to zinc oxide and gallium oxide", "design": {"semiconductor": "ZnO", "face": "(0001)", "contact": "Fe3Pt"}, "name": "Fe₃Pt on ZnO(0001)", "semiconductor": "ZnO", "semiconductor_face": "(0001)", "contact": "Fe3Pt", "contact_structure": "relaxed from COD 1523353", "contact_space_group": "Pm-3m", "spin": "collinear, started from parallel moments", "terminating_element": null, "segregated_element": null, "method": "Periodic cells of alternating semiconductor and contact, each with two interfaces and its own orientation of the contact, which takes the strain. The learned potential PET-MAD chose each cell's endings and arrangement. Our DFT code then relaxed all but the semiconductor's middle in r²SCAN (PAW, 480 eV). That build's own runs of the bulk crystals set its energies and levels against tables of the crystals' lattices, energies of formation and HSE06 band edges. Those tables and the comparison with measurements were made beforehand, with older builds of our DFT code. A barrier joins r²SCAN's Fermi level to the bulk's HSE06 band edges through the electrostatic potential in that middle, with spin–orbit coupling in the valence edge. It is the named face's, and the interface energy is the mean of that face's and the opposite one's. The interface energy is against the bulk semiconductor and the strained contact, whose strain energy is r²SCAN's, at the chemical potentials given, which are in the middle of any range that is left free, and against the pure element for any added atoms. What any stress in that crystal adds to their difference is taken out. The comparison with measurements doesn't test that strain energy. The interface energy with no reservoir has each cell at the potentials that favour it least, of those that the two crystals allow. A relaxation has settled once its forces are under 0.12 eV/Å and the next step promises under 0.03 eV, or once they are under 0.35 eV/Å and two steps have gained under 0.03 eV.", "check_against_measurements": {"summary": "This method failed its comparison with measurements on such contacts. Against published electron barriers of 28 contacts on ZnO and β-Ga₂O₃, it was 0.57 eV off (root mean square), and 0.28 eV too low on average. The difference between two contacts was 0.75 eV off, which is worse than the 0.25 eV of predicting none, as it makes barriers vary with the metal far more than measured ones do. Compounds and interface energies are unchecked. That comparison came before the search was made to favour stoichiometric faces, and a rerun of most of its cases was still worse than predicting none. The calculated gaps of ZnO and β-Ga₂O₃ are only 2.50 and 4.19 eV, against a measured 3.35 (as quoted in Allen's thesis, University of Canterbury, 2008) and 4.88 (as quoted by Mock et al., Physical Review B 96, 245205, 2017), so hole barriers are probably too low. So these values are this method's, and aren't known to be a real contact's.", "properties": {}}, "notes": ["with one cell, the barrier is that of the arrangement found, and another search could give a different one", "on this polar face the barrier is rough, as the potential's slope in the semiconductor's middle is followed in a straight line to the face", "every interface is clean and at 0 K; the search lets the outer 3 to 4 Å of each crystal mix, which for a reactive metal can take up most or all of the contact, as that may be only 11 Å thick", "the search is short and can miss the lowest arrangement, and the barriers have no image lowering or band bending", "the k-mesh is shifted to leave out the zone's centre, so states at a band's very edge aren't sampled; a negative barrier means that the Fermi level lies in the band, and its size is rough", "VASP supplied the band edges' small steps from the k-mesh to the true extrema, and the spin–orbit shift", "in choosing the cells, any more or less O than a stoichiometric face has was priced at whichever end of the semiconductor's range of chemical potentials favours it least", "the search could add or remove outer atoms, so the element that meets the contact needn't be the one that usually ends this face"], "caution": "Some of these results are doubtful; see the notes after them.", "electron_barrier_eV": 0.28, "hole_barrier_eV": 2.22, "hse06_band_gap_eV": 2.5, "interface_energy_J_per_m2": 1.66, "interface_energy_with_no_reservoir_J_per_m2": 1.69, "values_are": "means over the cells", "cells_without_a_result": 0, "barrier_standard_error_eV": 0.27, "barrier_standard_error_is": "from the 0.27 eV by which such a contact's cells usually scatter", "chemical_potentials_against_the_elements_eV": {"Zn": -1.64, "O": -1.64, "Fe": -0.1, "Pt": -0.31}, "cells": [{"contact_face": "(100)", "contact_strains_percent": [5.9, 1.9], "area_angstrom2": 45.4, "formula": "Fe40O45Pt14Zn45", "electron_barrier_eV": 0.28, "hole_barrier_eV": 2.22, "interface_energy_J_per_m2": 1.66, "rough_electron_barrier_at_the_opposite_face_eV": -0.06, "k_mesh": [6, 4, 1], "largest_force_eV_per_angstrom": 0.088, "relaxation_settled": true, "thickest_mixed_layer_angstrom": 0.0, "contact_atoms": 54, "contact_atoms_over_3.6_angstrom_from_the_semiconductors": 42, "structure_from_the_learned_potential": {"lattice_angstrom": [[-0.0, 5.61, 0.0], [-8.097, -2.805, 0.0], [5.242, 0.264, 37.789]], "species": ["Fe", "Fe", "Fe", "Fe", "Fe", "Fe", "Fe", "Pt", "Fe", "Pt", "Pt", "Fe", "O", "O", "O", "O", "O", "Zn", "Zn", "Zn", "Zn", "Zn", "O", "O", "O", "O", "O", "Zn", "Zn", "Zn", "Zn", "Zn", "O", "O", "O", "O", "O", "Zn", "Zn", "Zn", "Zn", "Zn", "O", "O", "O", "O", "O", "Zn", "Zn", "Zn", "Zn", "Zn", "O", "O", "O", "O", "O", "Zn", "Zn", "Zn", "Zn", "Zn", "O", "O", "O", "O", "O", "Zn", "Zn", "Zn", "Zn", "Zn", "O", "O", "O", "O", "O", "Zn", "Zn", "Zn", "Zn", "Zn", "O", "O", "Zn", "O", "O", "Zn", "Zn", "O", "Zn", "Zn", "O", "O", "O", "Zn", "O", "Zn", "Zn", "O", "Zn", "Zn", "Fe", "Fe", "Pt", "Pt", "Fe", "Fe", "Fe", "Fe", "Fe", "Fe", "Fe", "Fe", "Fe", "Fe", "Fe", "Pt", "Pt", "Pt", "Fe", "Fe", "Fe", "Fe", "Fe", "Fe", "Fe", "Fe", "Fe", "Pt", "Pt", "Pt", "Fe", "Fe", "Fe", "Fe", "Fe", "Fe", "Fe", "Fe", "Fe", "Pt", "Pt", "Pt"], "cartesian_positions_angstrom": [[-6.47, 1.702, -13.945], [-1.875, 4.468, -14.565], [-6.519, -1.601, -13.984], [-1.823, 1.206, -14.53], [-4.182, -1.236, -14.187], [-4.16, 1.311, -14.135], [-0.029, 2.869, -13.579], [-2.553, 2.851, -12.827], [-5.134, 2.873, -12.572], [-5.499, 0.015, -12.498], [-0.346, 5.607, -12.859], [-2.895, 0.015, -12.704], [-4.925, 2.813, -10.71], [-3.119, -0.009, -10.783], [-1.67, 2.802, -10.768], [-6.448, 0.006, -10.588], [-8.111, -2.799, -10.765], [-0.028, 1.885, -10.215], [-3.261, 1.848, -10.14], [-4.76, -0.932, -10.065], [-6.546, 1.884, -10.078], [-1.562, 4.62, -10.092], [-3.251, 1.867, -8.181], [-4.829, -0.935, -8.133], [-0.012, 1.874, -8.208], [-6.485, 1.884, -8.126], [-1.611, 4.674, -8.14], [-6.491, -0.01, -7.536], [-1.619, 2.793, -7.52], [-8.102, -2.775, -7.498], [-3.219, 0.011, -7.484], [-4.856, 2.798, -7.49], [-6.48, -0.0, -5.56], [-3.236, 0.005, -5.528], [-4.856, 2.806, -5.531], [-0.002, 0.006, -5.537], [-1.619, 2.804, -5.554], [0.001, 1.875, -4.898], [-4.865, -0.93, -4.9], [-6.48, 1.865, -4.903], [-1.617, 4.67, -4.899], [-3.235, 1.875, -4.894], [-0.0, 1.87, -2.929], [-4.858, -0.935, -2.929], [-6.478, 1.87, -2.929], [-1.619, 4.675, -2.929], [-3.239, 1.87, -2.929], [-6.478, -0.0, -2.296], [-3.239, -0.0, -2.296], [-4.858, 2.805, -2.296], [0.0, 0.0, -2.296], [-1.619, 2.805, -2.296], [-6.478, -0.0, -0.316], [-3.239, -0.0, -0.316], [-4.858, 2.805, -0.316], [0.0, 0.0, -0.316], [-1.619, 2.805, -0.316], [-0.0, 1.87, 0.316], [-4.858, -0.935, 0.316], [-6.478, 1.87, 0.316], [-1.619, 4.675, 0.316], [-3.239, 1.87, 0.316], [-0.0, 1.87, 2.296], [-4.858, -0.935, 2.296], [-6.478, 1.87, 2.296], [-1.619, 4.675, 2.296], [-3.239, 1.87, 2.296], [-6.478, -0.0, 2.929], [-3.239, -0.0, 2.929], [-4.858, 2.805, 2.929], [0.0, 0.0, 2.929], [-1.619, 2.805, 2.929], [-6.475, -0.002, 4.908], [-3.254, -0.005, 4.906], [-4.861, 2.809, 4.921], [0.003, 0.002, 4.924], [-1.616, 2.796, 4.91], [0.008, 1.878, 5.529], [-4.866, -0.932, 5.544], [-6.473, 1.857, 5.529], [-1.634, 4.67, 5.498], [-3.239, 1.862, 5.519], [-6.469, 1.828, 7.53], [-3.228, 1.853, 7.504], [-6.47, -0.007, 8.204], [-4.883, -0.921, 7.542], [0.033, 1.892, 7.53], [-1.619, 2.806, 8.101], [-8.12, -2.82, 8.007], [-1.662, 4.667, 7.478], [-4.846, 2.802, 8.085], [-3.253, -0.005, 8.157], [-8.146, 2.764, 9.95], [-4.854, 2.798, 10.036], [-3.279, -0.02, 10.144], [-1.655, 4.641, 10.807], [-1.602, 2.784, 10.077], [-4.728, -1.086, 11.036], [-6.512, 2.045, 10.735], [-6.45, 0.003, 10.447], [-3.237, 1.84, 10.804], [-0.084, 1.727, 10.805], [-0.904, 3.131, 12.856], [-6.535, 0.224, 12.448], [-0.842, 0.354, 12.918], [-3.508, 3.157, 12.967], [-6.356, 3.162, 13.057], [-3.375, 0.356, 13.156], [0.494, 4.287, 14.168], [0.523, 1.978, 14.252], [-5.138, -0.819, 13.981], [-1.95, 4.408, 14.568], [-1.878, 1.92, 14.572], [-5.168, 1.516, 13.927], [-3.624, 0.421, 15.499], [-0.57, 3.199, 16.19], [-6.163, 3.194, 15.634], [-3.769, 3.074, 15.658], [-0.459, 0.297, 15.94], [-6.183, 0.394, 15.911], [-4.689, -0.923, 17.35], [-2.27, 1.613, 17.066], [1.071, 4.732, 17.69], [-2.361, 4.701, 16.992], [0.969, 1.588, 17.647], [-4.61, 1.528, 17.458], [-3.328, 0.247, 19.075], [-0.681, 3.188, 18.556], [-5.72, 3.205, 19.197], [-3.23, 3.184, 18.778], [-0.921, 0.239, 18.656], [-5.784, 0.268, 19.212], [-4.249, -1.266, 20.767], [-1.796, 1.873, 20.366], [0.614, 4.636, 20.169], [-1.754, 4.324, 20.457], [0.532, 1.61, 20.115], [-4.322, 1.901, 20.704], [-3.082, 0.336, 21.978], [-0.356, 3.051, 21.872], [-6.105, 3.183, 21.603], [-2.768, 3.039, 22.297], [-0.532, 0.336, 22.034], [-5.997, 0.274, 21.824]]}, "structure_relaxed_in_r2scan": {"lattice_angstrom": [[0.0, 5.61, 0.0], [-8.097, -2.805, 0.0], [4.669, 0.366, 39.626]], "species": ["Fe", "Fe", "Fe", "Fe", "Fe", "Fe", "Fe", "Pt", "Fe", "Pt", "Pt", "Fe", "O", "O", "O", "O", "O", "Zn", "Zn", "Zn", "Zn", "Zn", "O", "O", "O", "O", "O", "Zn", "Zn", "Zn", "Zn", "Zn", "O", "O", "O", "O", "O", "Zn", "Zn", "Zn", "Zn", "Zn", "O", "O", "O", "O", "O", "Zn", "Zn", "Zn", "Zn", "Zn", "O", "O", "O", "O", "O", "Zn", "Zn", "Zn", "Zn", "Zn", "O", "O", "O", "O", "O", "Zn", "Zn", "Zn", "Zn", "Zn", "O", "O", "O", "O", "O", "Zn", "Zn", "Zn", "Zn", "Zn", "O", "O", "Zn", "O", "O", "Zn", "Zn", "O", "Zn", "Zn", "O", "O", "O", "Zn", "O", "Zn", "Zn", "O", "Zn", "Zn", "Fe", "Fe", "Pt", "Pt", "Fe", "Fe", "Fe", "Fe", "Fe", "Fe", "Fe", "Fe", "Fe", "Fe", "Fe", "Pt", "Pt", "Pt", "Fe", "Fe", "Fe", "Fe", "Fe", "Fe", "Fe", "Fe", "Fe", "Pt", "Pt", "Pt", "Fe", "Fe", "Fe", "Fe", "Fe", "Fe", "Fe", "Fe", "Fe", "Pt", "Pt", "Pt"], "cartesian_positions_angstrom": [[-7.2, 1.436, -14.588], [-1.701, 4.277, -14.544], [-7.2, -1.391, -14.592], [-1.69, 1.362, -14.552], [-4.637, -1.355, -14.628], [-4.637, 1.371, -14.639], [-0.7, 2.843, -12.656], [-3.252, 2.789, -13.14], [-5.813, 2.847, -12.581], [-6.068, 0.025, -12.846], [-0.401, 5.632, -12.803], [-3.32, -0.011, -12.758], [-5.007, 2.812, -10.771], [-3.24, -0.006, -10.818], [-1.488, 2.808, -10.794], [-6.465, -0.005, -10.62], [-8.091, -2.811, -10.607], [0.05, 1.835, -10.014], [-3.237, 1.938, -10.338], [-4.839, -0.94, -10.113], [-6.525, 1.815, -9.979], [-1.631, 4.666, -10.139], [-3.236, 1.889, -8.305], [-4.838, -0.938, -8.143], [-0.005, 1.866, -8.061], [-6.475, 1.86, -8.036], [-1.637, 4.674, -8.161], [-6.456, -0.029, -7.466], [-1.656, 2.804, -7.534], [-8.123, -2.824, -7.474], [-3.234, 0.051, -7.552], [-4.816, 2.799, -7.522], [-6.47, -0.006, -5.501], [-3.237, 0.013, -5.57], [-4.843, 2.805, -5.547], [-0.008, -0.005, -5.506], [-1.632, 2.806, -5.554], [-0.01, 1.875, -4.906], [-4.841, -0.937, -4.905], [-6.469, 1.876, -4.907], [-1.634, 4.671, -4.906], [-3.236, 1.867, -4.897], [0.0, 1.87, -2.929], [-4.858, -0.935, -2.929], [-6.478, 1.87, -2.929], [-1.619, 4.675, -2.929], [-3.239, 1.87, -2.929], [-6.478, 0.0, -2.296], [-3.239, 0.0, -2.296], [-4.858, 2.805, -2.296], [0.0, 0.0, -2.296], [-1.619, 2.805, -2.296], [-6.478, 0.0, -0.316], [-3.239, 0.0, -0.316], [-4.858, 2.805, -0.316], [0.0, 0.0, -0.316], [-1.619, 2.805, -0.316], [0.0, 1.87, 0.316], [-4.858, -0.935, 0.316], [-6.478, 1.87, 0.316], [-1.619, 4.675, 0.316], [-3.239, 1.87, 0.316], [0.0, 1.87, 2.296], [-4.858, -0.935, 2.296], [-6.478, 1.87, 2.296], [-1.619, 4.675, 2.296], [-3.239, 1.87, 2.296], [-6.478, 0.0, 2.929], [-3.239, 0.0, 2.929], [-4.858, 2.805, 2.929], [0.0, 0.0, 2.929], [-1.619, 2.805, 2.929], [-6.478, -0.002, 4.895], [-3.25, -0.001, 4.898], [-4.862, 2.806, 4.915], [0.002, 0.002, 4.913], [-1.614, 2.797, 4.9], [0.009, 1.878, 5.542], [-4.867, -0.928, 5.542], [-6.479, 1.855, 5.542], [-1.631, 4.671, 5.513], [-3.234, 1.866, 5.531], [-6.485, 1.827, 7.526], [-3.218, 1.864, 7.506], [-6.472, -0.018, 8.248], [-4.88, -0.918, 7.521], [0.027, 1.888, 7.522], [-1.604, 2.812, 8.145], [-8.125, -2.81, 8.058], [-1.657, 4.668, 7.482], [-4.855, 2.804, 8.072], [-3.252, -0.002, 8.159], [-8.15, 2.777, 10.003], [-4.882, 2.786, 10.024], [-3.275, -0.003, 10.136], [-1.664, 4.653, 10.859], [-1.582, 2.805, 10.116], [-4.792, -1.054, 10.934], [-6.529, 1.938, 10.68], [-6.456, -0.041, 10.317], [-3.233, 1.877, 10.759], [-0.037, 1.768, 10.872], [-0.822, 3.193, 13.103], [-6.324, 0.431, 12.79], [-0.842, 0.389, 12.93], [-3.612, 3.24, 12.914], [-6.27, 3.091, 13.1], [-3.556, 0.348, 13.058], [0.45, 4.576, 14.654], [0.461, 1.801, 14.65], [-5.002, -1.001, 14.623], [-2.259, 4.583, 14.649], [-2.26, 1.78, 14.616], [-4.962, 1.732, 14.597], [-3.634, 0.373, 16.345], [-0.945, 3.184, 16.364], [-6.329, 3.182, 16.402], [-3.654, 3.172, 16.325], [-0.929, 0.384, 16.357], [-6.335, 0.385, 16.345], [-5.02, -1.019, 18.067], [-2.321, 1.784, 18.068], [0.391, 4.582, 18.087], [-2.323, 4.581, 18.06], [0.391, 1.789, 18.086], [-5.018, 1.769, 18.072], [-3.699, 0.378, 19.779], [-0.991, 3.185, 19.794], [-6.398, 3.185, 19.809], [-3.716, 3.186, 19.776], [-0.993, 0.379, 19.796], [-6.388, 0.378, 19.825], [-5.094, -1.01, 21.552], [-2.408, 1.794, 21.472], [0.336, 4.59, 21.542], [-2.406, 4.575, 21.472], [0.334, 1.779, 21.544], [-5.094, 1.776, 21.551], [-3.808, 0.382, 23.23], [-1.09, 3.183, 23.165], [-6.493, 3.184, 23.297], [-3.773, 3.186, 23.234], [-1.141, 0.378, 23.188], [-6.489, 0.382, 23.35]]}}], "notes_on_the_results": {"notes": ["at electron barriers under 0.37 eV the Fermi level is inside r²SCAN's own conduction band, whose electrons may hold the barrier up", "the learned potential has this contact's own cell up to 5% from r²SCAN's, so its choice of cells is less sure", "the learned potential has no spin; in r²SCAN the moments were started parallel, and some may have turned over; no other start was tried, though another order may lie lower, and the real crystal may be antiferromagnetic or nonmagnetic"]}, "run_times": ["structure search with the learned potential PET-MAD, 2 runs (78 to 144 atoms): 436 to 890 s each on 16 vCPUs (AMD EPYC).", "r²SCAN relaxation in our DFT code (144 atoms): 3,185 s on 16 vCPUs (Intel Xeon).", "r²SCAN relaxation of a contact's cell in our DFT code, 2 runs (144 atoms): 856 to 1,028 s each on 32 vCPUs (AMD EPYC, Intel Xeon).", "r²SCAN single point of a contact's cell in our DFT code (144 atoms): 220 s on 60 vCPUs (AMD EPYC).", "r²SCAN single point of the bulk semiconductor in our DFT code (4 atoms): 3 s on 16 vCPUs (AMD EPYC).", "r²SCAN single points of the bulk references in our DFT code, 5 runs (1 to 4 atoms): 3 to 15 s each on 8 vCPUs (AMD EPYC, Intel Xeon).", "r²SCAN single points of the bulk references in our DFT code (1 atoms): 4 s on 16 vCPUs (AMD EPYC).", "r²SCAN relaxation of the bulk contact, strained and unstrained, in our DFT code (4 atoms): 68 s on 4 vCPUs (AMD EPYC)."]}